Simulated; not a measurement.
{"material": "amorphous SiO₂/largely crystalline HfO₂ with an oxide layer of Tm", "family": "dipole layers between amorphous silica and largely crystalline hafnia", "design": {"dopant": "Tm", "codopant": null, "share": 50}, "added_cations_1e14_per_cm2": {"Tm": 7.26}, "method": "Learned potentials made this structure. NEP89 quenched the two films, and PET-MAD relaxed them, and then, with every mass set to 25 u, melted the middle of the stack at 5000 K, held it at 3200 K for 4.5 ps, cooled it to 1400 K in 9 ps and then to 100 K, and relaxed it. r²SCAN in our DFT code at 500 eV (PAW, Γ point, dipole correction) then relaxed it for up to 12 steps, towards 0.12 eV/Å. Atoms tagged 0 stayed where the potentials put them, and those tagged 2 moved as one body. The undoped stacks' and crystalline oxides' values were calculated beforehand in our DFT code, with the same PAW files. A threshold shift is the vacuum step of a blank, which is the same stack with a layer of HfO₂, less this stack's. The learned potential is poor for open 4f shells, so it melted Lu in place of Tm, and only the DFT relaxation tells the two apart. There Tm is trivalent, with its 4f electrons held in the core, so their levels are left out of the gap.", "check_against_measurements": "This method missed its check: for six elements, differences between mean shifts were 0.32 V off, where 0.25 was allowed and predicting no change gives 0.44. That supports a large change's direction, and not its size. The other quantities are unchecked. No measured shift was compared for Tm.", "limits": "There is no silicon channel, gate metal or fixed charge, and the layer was put at the interface by hand. The potentials have no explicit long-range electrostatics. PET-MAD's energies favour large dipoles more than r²SCAN's do, so it probably exaggerates differences between layers. The slab's free faces can set its gap. The melt's height is fixed by an assumed volume for each oxide, which the added thickness mostly repeats.", "note": "This is one small glass. Its step scatters from glass to glass by 0.6 to 1.2 V, depending on the layer, so only the mean of many is a prediction. A state's shares are as our DFT code divides it among the atoms, and another division would give other shares.", "caution": "Some of these results are doubtful; see the notes after them.", "zero_of_the_shifts": "The blank only adds HfO₂ to HfO₂, which should shift nothing, yet its vacuum step lies 0.26 ± 0.05 V from that of the stack with no layer, for an unknown cause. So the zero of these shifts is unsure by about that much, and those from the blank were mostly more negative than the measured ones.", "threshold_shift_of_all_cells_V": {"mean": -0.266, "standard_error": 0.083, "cells": 126, "mean_from_the_stack_with_no_layer": -0.01}, "r2SCAN": {"vacuum_step_hafnia_less_silica_eV": -0.268, "slab_gap_eV": 4.012, "highest_filled_state_shares": {"O": 0.95, "Si": 0.0, "Hf": 0.05, "Tm": 0.0}, "lowest_empty_state_shares": {"O": 0.56, "Si": 0.04, "Hf": 0.32, "Tm": 0.09}, "threshold_shift_V": -1.35, "largest_force_left_eV_per_angstrom": 0.075, "dopants": {"Tm": {"effective_coordination_number": 5.61, "oxygen_bond_angstrom": 2.243, "share_of_its_oxygens_on_Si": 0.36, "share_of_its_oxygens_on_Hf": 0.72}}, "Si_O_Si_bridges": 42, "oxygens_on_one_Si": 12, "O_O_bonds": 0}, "structure_from_the_learned_potentials": {"cell_angstrom": [10.5, 10.5, 29.0], "elements": "O O O O Si O Si O O O O O Si O O Si Si Si O Si Si O O O Si O Si O O Si O O O Si O O O O O Si Si O O Si O O O O O Si Si O O O O O O Si Si O Si O O O Si Si O O Si O O Si O O Hf Hf O O O O O O O O O Hf Hf O Hf O Hf Hf Hf Hf O O Hf O Hf O O O O O O O O Hf Hf O Hf Hf Hf O O O Hf O O O O O O Hf O Hf O O O O O O Hf Hf O O O Hf O O O O Hf Hf Tm Tm O O O Tm Tm Tm O O Tm O O Tm Tm O O O O O", "tags": "10110000110111101011100100001110110111110001000101110100000011100101001011211212112221121211122221221211121222221122222121121111121221211112221211111111111111111111", "positions_angstrom": [[2.846, 7.812, 10.406], [8.443, 6.073, 7.729], [8.312, 2.18, 11.854], [6.291, 9.721, 12.269], [9.724, 2.888, 8.211], [2.887, 0.908, 7.915], [4.263, 3.494, 6.883], [10.034, 6.24, 5.719], [0.726, 9.211, 10.03], [2.681, 10.346, 11.302], [4.219, 4.968, 6.216], [9.956, 6.386, 10.178], [3.617, 1.792, 9.146], [4.291, 5.663, 10.561], [10.392, 3.845, 11.326], [7.697, 0.242, 5.74], [2.024, 1.312, 11.554], [8.454, 5.959, 6.096], [8.709, 8.796, 11.896], [3.968, 2.545, 13.443], [4.652, 5.22, 12.077], [3.634, 6.554, 8.078], [2.22, 6.694, 5.914], [0.398, 1.342, 11.637], [1.938, 1.7, 6.829], [7.77, 4.581, 5.506], [6.352, 8.117, 6.0], [4.83, 7.526, 5.856], [7.738, 5.112, 10.034], [7.239, 8.787, 11.332], [8.479, 5.862, 12.577], [3.028, 2.708, 6.127], [8.915, 8.727, 8.786], [8.991, 5.577, 9.139], [8.655, 2.882, 7.023], [9.361, 1.986, 9.507], [3.404, 8.66, 13.713], [6.201, 4.749, 12.032], [2.524, 2.194, 10.316], [9.696, 2.307, 11.076], [7.491, 9.409, 8.383], [9.236, 10.458, 5.297], [0.541, 7.594, 7.814], [1.904, 8.933, 11.11], [6.641, 9.567, 5.268], [3.904, 3.24, 8.475], [10.012, 4.357, 8.845], [6.964, 9.722, 9.916], [6.643, 8.289, 7.583], [3.155, 6.383, 9.662], [7.323, 5.777, 11.467], [4.968, 1.251, 9.783], [7.672, 0.173, 7.374], [0.729, 5.894, 12.415], [0.144, 10.117, 7.582], [0.609, 8.67, 5.413], [5.844, 3.1, 6.712], [0.024, 8.908, 8.662], [0.727, 7.261, 6.214], [7.322, 1.73, 5.188], [0.556, 5.362, 10.896], [4.274, 2.785, 15.018], [1.849, 5.421, 9.929], [1.306, 0.767, 5.657], [0.179, 10.134, 5.951], [4.043, 7.286, 14.365], [0.671, 2.4, 7.63], [6.719, 7.26, 11.124], [3.73, 6.478, 6.48], [7.495, 7.1, 5.454], [3.826, 3.945, 12.624], [7.357, 3.101, 6.095], [5.735, 9.513, 17.602], [3.901, 7.029, 17.756], [7.321, 7.062, 23.384], [5.326, 3.567, 19.354], [4.596, 5.302, 20.133], [8.469, 1.812, 23.812], [9.984, 3.701, 18.084], [8.795, 3.563, 21.999], [10.116, 1.941, 20.149], [1.969, 8.157, 19.386], [3.219, 5.308, 23.809], [0.821, 3.559, 21.806], [0.782, 8.811, 23.764], [3.909, 8.961, 16.988], [1.87, 9.784, 14.53], [8.47, 8.81, 23.812], [0.866, 3.694, 19.613], [6.07, 3.564, 21.799], [10.312, 8.687, 16.671], [8.494, 2.185, 18.999], [3.643, 7.056, 19.709], [7.322, 3.562, 23.385], [3.225, 8.816, 23.808], [6.029, 8.813, 23.753], [4.661, 8.814, 22.278], [10.06, 8.815, 20.121], [9.913, 8.812, 22.29], [3.224, 1.812, 23.808], [10.132, 5.248, 20.201], [3.54, 3.562, 21.991], [2.557, 1.75, 13.051], [3.193, 6.215, 15.244], [7.5, 4.611, 16.254], [3.545, 7.063, 21.999], [4.569, 1.948, 20.183], [4.66, 1.814, 22.278], [7.324, 0.061, 23.385], [0.78, 1.814, 23.766], [9.912, 1.813, 22.291], [2.074, 3.561, 23.389], [7.387, 10.468, 17.021], [3.27, 10.412, 18.288], [8.794, 7.065, 21.994], [6.024, 5.313, 23.756], [2.074, 7.062, 23.389], [6.071, 7.061, 21.797], [0.823, 7.065, 21.805], [8.379, 8.912, 16.487], [3.544, 0.065, 21.992], [5.486, 1.855, 17.716], [1.195, 8.736, 12.543], [2.079, 0.062, 23.39], [8.672, 1.708, 17.048], [9.311, 5.096, 16.539], [1.948, 8.671, 16.202], [2.018, 5.339, 18.936], [7.479, 0.495, 19.075], [0.777, 5.316, 23.757], [9.823, 6.158, 14.91], [8.467, 5.315, 23.808], [4.658, 5.312, 22.28], [0.274, 2.154, 16.688], [6.028, 1.815, 23.752], [4.633, 8.676, 20.156], [7.241, 3.647, 19.152], [2.966, 5.219, 16.975], [1.611, 2.059, 18.494], [8.797, 0.062, 21.999], [0.823, 0.061, 21.809], [6.072, 0.061, 21.799], [0.301, 7.084, 19.631], [9.908, 5.315, 22.284], [5.355, 10.062, 14.177], [5.35, 0.097, 19.473], [9.947, 3.511, 15.368], [4.6, 6.466, 13.088], [10.444, 9.124, 14.716], [3.324, 1.758, 16.911], [6.221, 2.92, 16.051], [6.407, 1.17, 11.258], [6.648, 0.806, 15.356], [4.493, 4.115, 17.51], [1.216, 10.392, 19.481], [0.074, 10.373, 17.687], [10.155, 6.85, 17.675], [9.932, 7.686, 13.146], [9.869, 4.55, 13.494], [3.744, 0.006, 15.552], [1.868, 3.633, 16.533], [5.123, 8.086, 15.315], [5.143, 1.553, 12.913], [1.403, 1.053, 15.525]]}, "structure_after_r2SCAN": {"cell_angstrom": [10.5, 10.5, 29.0], "elements": "O O O O Si O Si O O O O O Si O O Si Si Si O Si Si O O O Si O Si O O Si O O O Si O O O O O Si Si O O Si O O O O O Si Si O O O O O O Si Si O Si O O O Si Si O O Si O O Si O O Hf Hf O O O O O O O O O Hf Hf O Hf O Hf Hf Hf Hf O O Hf O Hf O O O O O O O O Hf Hf O Hf Hf Hf O O O Hf O O O O O O Hf O Hf O O O O O O Hf Hf O O O Hf O O O O Hf Hf Tm Tm O O O Tm Tm Tm O O Tm O O Tm Tm O O O O O", "tags": "10110000110111101011100100001110110111110001000101110100000011100101001011211212112221121211122221221211121222221122222121121111121221211112221211111111111111111111", "positions_angstrom": [[2.815, 7.773, 10.419], [8.443, 6.073, 7.729], [8.318, 2.186, 11.864], [6.186, 9.668, 12.233], [9.724, 2.888, 8.211], [2.887, 0.908, 7.915], [4.263, 3.494, 6.883], [10.034, 6.24, 5.719], [0.754, 9.226, 9.999], [2.663, 10.299, 11.338], [4.219, 4.968, 6.216], [9.93, 6.363, 10.187], [3.61, 1.788, 9.139], [4.251, 5.617, 10.528], [10.401, 3.779, 11.268], [7.697, 0.242, 5.74], [1.982, 1.263, 11.524], [8.454, 5.959, 6.096], [8.615, 8.757, 11.848], [3.865, 2.507, 13.402], [4.588, 5.171, 12.045], [3.634, 6.554, 8.078], [2.22, 6.694, 5.914], [0.356, 1.257, 11.558], [1.938, 1.7, 6.829], [7.77, 4.581, 5.506], [6.352, 8.117, 6.0], [4.83, 7.526, 5.856], [7.699, 5.071, 9.985], [7.144, 8.744, 11.3], [8.413, 5.783, 12.503], [3.028, 2.708, 6.127], [8.914, 8.733, 8.789], [8.974, 5.563, 9.137], [8.655, 2.882, 7.023], [9.317, 1.97, 9.478], [3.21, 8.554, 13.634], [6.133, 4.689, 11.966], [2.5, 2.149, 10.295], [9.68, 2.262, 11.044], [7.491, 9.409, 8.383], [9.236, 10.458, 5.297], [0.541, 7.594, 7.814], [1.874, 8.895, 11.122], [6.641, 9.567, 5.268], [3.904, 3.24, 8.475], [10.012, 4.357, 8.845], [6.921, 9.707, 9.895], [6.643, 8.289, 7.583], [3.126, 6.363, 9.647], [7.247, 5.727, 11.41], [4.957, 1.234, 9.766], [7.672, 0.173, 7.374], [0.698, 5.823, 12.385], [0.144, 10.117, 7.582], [0.609, 8.67, 5.413], [5.844, 3.1, 6.712], [0.024, 8.908, 8.662], [0.727, 7.261, 6.214], [7.322, 1.73, 5.188], [0.545, 5.315, 10.863], [4.124, 2.72, 14.977], [1.818, 5.398, 9.871], [1.306, 0.767, 5.657], [0.179, 10.134, 5.951], [3.844, 7.19, 14.304], [0.671, 2.4, 7.63], [6.641, 7.213, 11.067], [3.73, 6.478, 6.48], [7.495, 7.1, 5.454], [3.75, 3.901, 12.572], [7.357, 3.101, 6.095], [5.464, 9.417, 17.539], [3.55, 6.942, 17.655], [6.884, 6.947, 23.249], [4.958, 3.473, 19.279], [4.172, 5.19, 20.018], [8.031, 1.698, 23.677], [9.659, 3.609, 17.957], [8.358, 3.449, 21.864], [9.745, 1.849, 20.016], [1.56, 8.072, 19.27], [2.781, 5.194, 23.674], [0.384, 3.445, 21.671], [0.345, 8.697, 23.629], [3.641, 8.873, 16.914], [1.642, 9.698, 14.47], [8.033, 8.696, 23.677], [0.511, 3.607, 19.508], [5.632, 3.45, 21.664], [10.035, 8.591, 16.552], [8.137, 2.156, 18.874], [3.23, 6.952, 19.595], [6.884, 3.448, 23.25], [2.787, 8.701, 23.673], [5.591, 8.699, 23.618], [4.223, 8.7, 22.144], [9.64, 8.708, 19.978], [9.475, 8.698, 22.155], [2.786, 1.698, 23.673], [9.738, 5.133, 20.065], [3.103, 3.448, 21.856], [2.441, 1.752, 13.015], [2.941, 6.118, 15.12], [7.236, 4.598, 16.138], [3.108, 6.948, 21.864], [4.156, 1.848, 20.063], [4.223, 1.7, 22.143], [6.887, -0.054, 23.25], [0.342, 1.699, 23.632], [9.475, 1.699, 22.156], [1.637, 3.446, 23.254], [7.138, 10.331, 16.978], [2.958, 10.33, 18.176], [8.356, 6.951, 21.859], [5.586, 5.198, 23.621], [1.637, 6.948, 23.254], [5.634, 6.946, 21.662], [0.386, 6.95, 21.67], [8.103, 8.79, 16.366], [3.106, -0.05, 21.857], [5.16, 1.757, 17.664], [1.049, 8.707, 12.484], [1.641, -0.053, 23.255], [8.29, 1.67, 16.929], [9.044, 5.027, 16.443], [1.678, 8.583, 16.129], [1.646, 5.25, 18.812], [7.17, 0.449, 18.999], [0.339, 5.202, 23.622], [9.697, 6.048, 14.827], [8.029, 5.2, 23.673], [4.22, 5.197, 22.146], [-0.031, 2.039, 16.589], [5.591, 1.7, 23.617], [4.214, 8.576, 20.022], [6.862, 3.602, 18.992], [2.653, 5.129, 16.864], [1.27, 1.967, 18.382], [8.359, -0.052, 21.864], [0.385, -0.053, 21.674], [5.634, -0.053, 21.664], [-0.106, 6.987, 19.517], [9.471, 5.201, 22.149], [5.125, 9.96, 14.114], [5.022, 0.009, 19.382], [9.648, 3.393, 15.273], [4.538, 6.402, 13.069], [10.207, 9.033, 14.616], [3.046, 1.69, 16.83], [6.064, 2.793, 16.063], [6.379, 1.145, 11.27], [6.378, 0.664, 15.328], [4.139, 4.014, 17.438], [0.87, 10.305, 19.372], [-0.27, 10.307, 17.546], [9.825, 6.759, 17.548], [9.821, 7.564, 13.065], [9.797, 4.427, 13.436], [3.48, -0.08, 15.462], [1.572, 3.535, 16.408], [4.887, 7.998, 15.282], [5.029, 1.51, 12.861], [1.123, 0.964, 15.418]]}, "notes_on_the_results": {"known_limit": "Where our DFT code holds a lanthanide's 4f shell in the core, it uses pslibrary's PAW files with an added f projector. That projector was set by agreement with VASP, so a repeat in VASP isn't wholly independent. "}, "run_times": ["melt and quench of 2 cells with the learned potential PET-MAD, 64 runs (164 atoms): 2,026 to 4,630 s each on 4 vCPUs (AMD EPYC, Intel Xeon).", "r²SCAN relaxation in our DFT code, 127 runs (164 atoms): 117 to 1,345 s each on 16 vCPUs (AMD EPYC, Intel Xeon).", "HSE06 single point in our DFT code, 4 runs (164 atoms): 503 to 930 s each on 16 vCPUs (AMD EPYC, Intel Xeon)."]}